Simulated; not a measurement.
{"formula": "LaAl2", "space_group": "Fd-3m", "property": "dilute substitutional solute", "of": {"solute": "Sb"}, "method": {"name": "r²SCAN supercell, relaxed in a fixed cell and corrected for its strain", "program": "our DFT code", "known_error": "In pure non-magnetic metals, plain r²SCAN missed 22 measured heats of solution by 0.13 eV on average and up to 0.5, 32 changes of volume by 0.6 Å³ and up to 3.8, with transition metals' the worst, and 18 bindings with a vacancy by 0.07 eV and up to 0.2, and all three heats at saturation were 0.3 to 0.7 eV too high; no compound was checked."}, "notes": ["One atom of Sb took the place of one of Al or La in a supercell of 48 atoms that repeats every 11.5 Å, and the atoms were relaxed in the fixed cell. Each of two unlike sites was calculated."], "caution": "The crystal's structure or ground state is in some doubt; see the notes after the results.", "values": {"replaces": "Al", "heat_of_solution_from_its_element_eV": -0.98, "chemical_potential_of_the_replaced_atom_for_that_heat_from_its_element_eV": -0.69, "heat_of_solution_at_saturation_eV": 1.45, "change_of_volume_Å3_per_solute_atom": 9.4, "strongest_binding_with_a_neighbouring_vacancy_that_is_not_rare_at_that_chemical_potential_eV": 0.29, "that_vacancy_is_of": "Al"}, "structure": {"origin_choice": 2, "cell": {"a": 8.134}, "sites": [["La", "8a", 0.125, 0.125, 0.125], ["Al", "16d", 0.5, 0.5, 0.5]], "relaxed_in": "r²SCAN", "starting_structure": "a calculated one from the Materials Project"}, "ground_state": {"method": "r²SCAN", "program": "our DFT code", "energy_above_hull_meV_per_atom": 0, "magnetic_order": "none"}, "notes_on_the_results": {"notes": ["Its heat of solution on Al is −0.98 eV, counted from rhombohedral Sb (space group R-3m), so dissolving it gives off heat. That is for the growth of the host that favours the solute most, with a chemical potential, counted from the element at 0 K, of −0.69 eV for Al, in equilibrium with solid LaAl from the Materials Project. The heat would be 0.61 eV on La, in the growth that favours each. So those differences needn't be site preferences. The Sb prefers the site of Al to that of La by 2.37 eV where the host is grown poorest in Al, and the site of Al to that of La by 1.19 eV where it is poorest in La. At saturation the heat on Al is 1.45 eV, with chemical potentials, counted from the elements at 0 K, of −2.04 eV for Sb and −0.30 eV for Al, in equilibrium with solid LaAl₃ from the Materials Project and solid LaSb from the Materials Project. The higher the heat at saturation, the less dissolves.", "With the Sb on Al, relaxing moves the nearest atoms: 6 Al by 0.12 Å outwards; 6 La by under 0.01 Å. The Sb stays on the site, and as nearest neighbours has 6 Al at 2.99 Å and 6 La at 3.37 Å. By the cell's stress and the host's bulk modulus, each atom of Sb would swell the crystal by 9.4 Å³, or 42% of a mean atom's volume. For the fixed cell's strain, 0.01 eV has been taken off its energy there. This state has no moments, and no run started with one on the solute.", "On La the Sb would change the volume by +0.6 Å³, ends 0.64 Å off the site, and has 6 Al at 2.91 to 3.39 Å and 3 La at 3.28 Å.", "Its binding energy with a vacancy of Al at 2.88 Å is 0.29 eV, so they attract. There the Sb, which is on Al, moves 0.11 Å towards the empty site. With other neighbours it is 0.18 eV for La at 3.37 Å. Each is counted from the solute and the vacancy in cells of their own, with every cell corrected for its strain. A lone vacancy takes 1.15 eV on Al and 1.97 eV on La, in the growth for which the heat of solution is given. A kind that takes over 0.3 eV more than the cheapest is rare, and its binding doesn't count.", "No site between the atoms was calculated. Each cell was relaxed again after the Sb, or a lone vacancy's neighbour, had been pushed 0.3 Å off its place, so that no symmetry could hold it. That lowered the cell's energy by 0.09 eV for the lone Sb on La, and the results above are for that form. A lower form may still have been missed. Zero-point motion and the entropy of vibrations are left out.", "The remaining notes are on the crystal's structure and ground state.", "Only estimates put some other structures of this formula higher, so one may still be lower. They rest partly on a stored DFT result in VASP's r²SCAN, shifted by a fit to the scale of our DFT code's r²SCAN, and partly on a structure that a learned potential relaxed, and DFT didn't."]}, "run_times": {"this_property": ["Choice of a supercell: 3 s on 16 vCPUs (AMD EPYC).", "Our DFT code, r²SCAN single point, 3 runs (6 atoms, 10×10×10 k-mesh): 8 to 9 s each on 4 vCPUs (AMD EPYC), summing to 25 s.", "Our DFT code, r²SCAN single point, 7 runs (5×5×5 k-mesh): from 21 s to 2.0 min (both of those: 48 atoms) on 16 vCPUs (AMD EPYC), summing to 6.4 min.", "Our DFT code, r²SCAN relaxation in a fixed cell, 19 runs (16 k-points): from 11 s (48 atoms, 3 steps) to 38 s (48 atoms, 6 steps) on 16 vCPUs (AMD EPYC), summing to 7.4 min.", "Together these used 3.7 vCPU-hours.", "Its runs, timed or not, include those on the perfect crystal, but not any shared ones behind its elements' energies and its competing phases."]}}